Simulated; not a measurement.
{"formula": "Ca2ZnPuO6", "space_group": "P2_1/c", "property": "magnetic ground state among collinear orders", "method": {"name": "r²SCAN+U (U = 1 eV on Pu)", "program": "dft", "known_error": "Our tests don't give its error for the magnetic order of a compound of Np or Pu, and it can choose the wrong order, or give one to a crystal that really has none."}, "notes": ["The moments are spins alone, and a site's is that within a sphere whose radius is about 0.4 of its atom's shortest bond.", "A label such as O1 counts that element's sites, in the structure's order.", "The values with spin–orbit coupling rest on a further run, with no atom moved and the spins started along c. All the others leave it out. A small change in an actinide's spin doesn't show that the coupling matters little.", "The moments on plutonium are the spins alone, without the orbital moment, which opposes the spin and is usually as large or larger. The real moments on plutonium, and their order, may be quite different, or they may vanish."], "caution": "Some of these results are doubtful; see the notes after them.", "structure": {"cell": {"a": 5.557, "b": 5.707, "c": 9.617, "beta": 123.81}, "sites": [["Ca", "4e", 0.222, 0.0554, 0.7441], ["Zn", "2a", 0, 0, 0], ["Pu", "2d", 0.5, 0, 0.5], ["O", "4e", 0.1471, 0.2014, 0.4478], ["O", "4e", 0.2355, 0.7067, 0.4374], ["O", "4e", 0.3717, 0.043, 0.2587]], "relaxed_in": "r²SCAN+U (U = 1 eV on Pu)", "starting_structure": "a calculated one from the Alexandria database"}, "values": {"magnetic_order": "antiferromagnetic", "kind_of_order_is_decided_in_this_method": true, "net_moment_μB_per_formula_unit": 0.0, "site_moments_μB": {"Pu": [2.11, -2.11], "O1": [0.07, -0.07], "O2": [0.07, -0.07], "O3": [0.09, -0.09]}, "with_spin_orbit": {"sizes_of_spin_moments_μB": {"Pu": 0.04}}, "without_it_on_the_same_k_points": {"sizes_of_spin_moments_μB": {"Pu": 2.11}}, "list_of_orders": [{"order": "the ground state's order (spins opposed in all of the Pu–Pu pairs at 5.56 Å, none at 5.59 Å and 2/3 at 5.70 Å)", "energy_meV_per_magnetic_atom": -1.2}, {"order": "spins opposed in all of the Pu–Pu pairs at 5.56 Å, half at 5.59 Å and 2/3 at 5.70 Å", "energy_meV_per_magnetic_atom": -0.4}, {"order": "spins opposed in none of the Pu–Pu pairs at 5.56 Å, half at 5.59 Å and 2/3 at 5.70 Å", "energy_meV_per_magnetic_atom": -0.3}, {"order": "parallel spins", "energy_meV_per_magnetic_atom": 0}]}, "ground_state": {"method": "r²SCAN+U", "program": "dft", "energy_above_hull_meV_per_atom": 55}, "notes_on_the_results": {"notes": ["By their coarse meshes of k-points, the list's energies can be several meV off.", "Spins are opposed in all of the Pu–Pu pairs at 5.56 Å and in none at 5.59 Å. The spins form alternating (100) layers, 4.6 Å apart.", "This is the lowest state found from nine collinear starts. The list's distances and energies, per Pu, are from rougher runs with fewer k-points, on the structure relaxed from parallel spins. With the full k-points, and relaxed only where that promised a gain, this state lies 1.1 meV per Pu below parallel spins. Relaxing this order promised next to no gain, so its structure is the one to which the parallel start relaxed. The list leaves out further states, from +0.8 up.", "The electrons with a U may settle in several states, and this is the lowest that a search found in this cell.", "The ground state's band edges weren't searched for again with spin–orbit coupling, so its gap with that may be too wide.", "A run with spin–orbit coupling can settle in several states, so it was started both afresh and from the saved density of a run without the coupling. A further start, from very small moments on Pu, ended 86 meV per Pu atom below the lower of those, which had a gap of 1.13 eV. So that further start gives the values with the coupling. In the state that is given, Pu's spin density nearly cancels within the atom, so its moment may exist only without the coupling. These starts can't rule out a still lower state. Each run that read the density was on the DFT code, and its time includes a repeat of the run that saved it."]}}